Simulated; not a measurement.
{"formula": "KNaNbF6", "space_group": "C2/c", "property": "refractive index and optical absorption", "method": {"name": "r²SCAN by independent particles, moved to HSE06's gap, without excitons, local fields, phonons or spin–orbit coupling", "program": "dft", "known_error": "We have no test on magnets, and in our tests on 54 other crystals with direct gaps over 1.2 eV, it missed the refractive index measured below the gap by 3% on average."}, "notes": ["The onsets share the error of HSE06's gap. In our one test on a magnet of a 4d or 5d metal HSE06's gap was about 2 eV wider than the measured one, and in 44 magnetic insulators of 3d metals it missed by 0.7 eV on average.", "The remaining notes are on the crystal's structure and ground state.", "r²SCAN can choose the wrong magnetic order, or give one to a crystal that really has none."], "caution": "Some of these results are doubtful; see the notes after them.", "structure": {"cell": {"a": 5.591, "b": 10.169, "c": 10.922, "beta": 90}, "sites": [["K", "4a", 0, 0, 0], ["Na", "4e", 0, 0.3357, 0.25], ["Nb", "4e", 0, 0.6657, 0.25], ["F", "8f", 0.1127, 0.4802, 0.6441], ["F", "8f", 0.1429, 0.1894, 0.6506], ["F", "8f", 0.2133, 0.1784, 0.1445]], "relaxed_in": "r²SCAN", "starting_structure": "a calculated one from the Alexandria database"}, "values": {"refractive_index_at_long_wavelengths": 1.42, "electronic_permittivity": 2.01, "refractive_index_at_589_nm": 1.43, "refractive_index_at_589_nm_by_polarisation": {"at 5° from c": 1.42, "along b": 1.44, "nearly perpendicular to the bc plane": 1.44}, "birefringence_at_long_wavelengths": 0.015, "birefringence_at_589_nm": 0.02, "abbe_number": null, "onset_of_direct_absorption_at_1_per_μm_eV": 2.43, "onset_above_band_gap_eV": 0.09, "onset_of_direct_absorption_at_10_per_μm_eV": 8.3, "direct_absorption_at_589_nm_per_μm": 0, "efficiency_of_an_ideal_solar_cell_0.5_μm_thick_by_direct_absorption_percent": 2.0}, "ground_state": {"method": "r²SCAN", "program": "dft", "energy_above_hull_meV_per_atom": 42, "magnetic_order": "ferromagnetic", "kind_of_order_is_decided_in_this_method": false}, "notes_on_the_results": {"notes": ["Every transition is moved up by 1.54 eV, which makes the least direct gap 2.34 eV, as in HSE06. That is also its band gap.", "The transition across r²SCAN's least direct gap, at Γ, is forbidden or nearly so: its Kane energy 2|p|²/m is under 0.01 eV. No transition at that point up to 3.0 eV higher has a mean Kane energy of 1 eV.", "Some polarisation reaches 1 per μm at 2.40 eV, but from 2.50 to 6.00 eV none does, and only at 8.08 eV do they all. The first polarisation lies along a and the last along b, 90° apart. In between, the strongest absorption falls back to 0.00 per μm, at 2.66 eV.", "Up to 9 eV, the mean ε₂, smoothed by 0.1 eV, has a peak of 2.3 at 8.6 eV.", "The mean index doesn't rise from 656 nm to 486, where it is 1.43 and 1.41, so it has no Abbe number.", "Sunlight (AM1.5G) offers 8.3 mA/cm² above the band gap of 2.34 eV, of which a film 500 nm thick on a mirror, with no reflection at its front, absorbs 1.1. With only the radiative loss of a perfect absorber with that gap, a film's efficiency would be 2.0%. That is as uncertain as the absorption near the edge.", "The shift exceeds the gap that it corrects, so the strength of the absorption near the edge is uncertain. Where that absorption is strong, the index is uncertain too, even at long wavelengths. In a magnet one shift for all transitions is crude, and those within an ion's own shell, which colour many such crystals, are missing.", "A weaker band lies below the main absorption, and the onset at 1 per μm may be either's.", "The remaining notes are on the crystal's structure and ground state.", "The crystal's relaxation began in space group P-31c with 18 atoms in the primitive cell, and didn't keep that symmetry.", "The magnetic order is undecided, since the lowest states are too close to rank with confidence.", "Without a U, the gap in r²SCAN of a compound with moments on an open d shell can be several times too narrow."]}, "run_times": {"this_property": ["HSE06 single point with band energies (18 atoms, 24 k-points, bands at 3 k-points, spin-polarised): 2.1 min on 16 vCPUs (Intel Xeon).", "r²SCAN single point with independent-particle optics (18 atoms, 147 k-points, 147 bands, k·p interpolation between the k-points, spin-polarised): 65 s on 16 vCPUs (Intel Xeon).", "r²SCAN single point with independent-particle optics (18 atoms, 147 k-points, 1 k-point for the optics, 35 empty bands, spin-polarised): 33 s on 16 vCPUs (AMD EPYC).", "Together these used 60 vCPU-minutes."]}}